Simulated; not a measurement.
{"formula": "C16H24Mn2N2O10", "space_group": "P-1", "property": "magnetocrystalline anisotropy and orbital moments", "method": {"name": "r²SCAN with spin–orbit coupling, in the projected form, by second variation", "program": "dft", "known_error": "On insulators with first-row d³ or high-spin d⁵ ions in our tests, it missed the measured anisotropy by up to 0.35 meV per magnetic atom. On eight of those in the DFT code, second variation missed by up to 0.13 meV, which was half of that crystal's measured value, and gave the wrong sign for one with a tiny anisotropy. r²SCAN has no unique form for spins that can tilt. On 60 random magnets with small cells, in the DFT code but with older PAW data and coarser k-meshes, the spin–orbit part in its multicollinear form, which we trust less, differed from the projected form's by a median of 21%, and had the other sign for 6. In the projected form, second variation came within 10% of self-consistent runs for 56 of the 58 of those that had both."}, "notes": ["The anisotropy is for 0 K, and includes the dipolar energy.", "The remaining notes are on the crystal's structure and ground state.", "Without a U, the gap in r²SCAN+rVV10 of a compound with moments on an open d shell can be several times too narrow.", "r²SCAN+rVV10 can choose the wrong magnetic order, or give one to a crystal that really has none."], "values": {"anisotropy_constant_MJ_per_m3": 0.0051, "anisotropy_energy_meV_per_magnetic_atom": 0.0075, "easy_axis": "[1 −0.07 −0.14]", "hard_axis": "[0.73 0.24 1]", "direction_is_clear_of_the_known_error": false}, "structure": {"cell": {"a": 6.412, "b": 7.955, "c": 10.248, "alpha": 100.66, "beta": 102.93, "gamma": 105.63}, "sites": [["N", "2i", 0.0508, 0.2819, 0.0418], ["H", "2i", 0.0184, 0.5108, 0.8386], ["H", "2i", 0.06, 0.4021, 0.3783], ["H", "2i", 0.051, 0.9889, 0.7633], ["H", "2i", 0.2553, 0.205, 0.83], ["H", "2i", 0.2442, 0.6479, 0.9893], ["H", "2i", 0.2454, 0.4579, 0.6912], ["H", "2i", 0.1829, 0.7308, 0.8404], ["H", "2i", 0.3431, 0.491, 0.1672], ["H", "2i", 0.2493, 0.0463, 0.9296], ["H", "2i", 0.2837, 0.2914, 0.225], ["H", "2i", 0.3958, 0.5508, 0.584], ["H", "2i", 0.3921, 0.2962, 0.0808], ["Mn", "2i", 0.3982, 0.9693, 0.3541], ["C", "2i", 0.0218, 0.8393, 0.0813], ["C", "2i", 0.039, 0.4165, 0.4821], ["C", "2i", 0.1091, 0.6483, 0.9035], ["C", "2i", 0.1431, 0.0961, 0.8579], ["C", "2i", 0.1479, 0.7505, 0.5205], ["C", "2i", 0.2598, 0.4342, 0.5859], ["C", "2i", 0.281, 0.3434, 0.1331], ["C", "2i", 0.3357, 0.2707, 0.5562], ["O", "2i", 0.1448, 0.7891, 0.4063], ["O", "2i", 0.2299, 0.896, 0.1452], ["O", "2i", 0.2876, 0.1842, 0.4309], ["O", "2i", 0.2976, 0.8351, 0.6342], ["O", "2i", 0.4496, 0.2341, 0.6578]], "relaxed_in": "r²SCAN+rVV10", "starting_structure": "a measured one from the Crystallography Open Database"}, "ground_state": {"method": "r²SCAN+rVV10", "program": "dft", "energy_above_hull_meV_per_atom": 122, "magnetic_order": "antiferromagnetic"}, "notes_on_the_results": {"notes": ["In the calculated order, spins are opposed in all of the Mn–Mn pairs at 2.87 Å. The real crystal's pattern can be another.", "Spin–orbit coupling is added to the collinear state by second variation. In r²SCAN the spin moments within atomic spheres are Mn ±4.03 μB. Without spin–orbit coupling, and on a rough k-mesh, the gap is about 2.7 eV.", "The easiest direction comes out as [1 −0.07 −0.14]. Spins along [0.40 1 0.06] cost 0.0075 meV per magnetic atom more, and along [0.73 0.24 1], the hardest, 0.2464. The barrier between the first two is K = 0.0051 MJ/m³. K is less than semilocal functionals usually miss by in an insulator, so which direction is easier isn't settled.", "In meV per magnetic atom, the energy along [0.40 1 0.06] less that along [1 −0.07 −0.14] is made of +0.0059 from spin–orbit coupling in second variation and +0.0016 from the dipolar fields between the atoms (without a sample's shape). Half the change in each element's spin–orbit energy is N −0.0005, H +0.0000, Mn +0.0057, C +0.0001, O +0.0006. That splits what two elements cause together equally between them, and would add up to the first part if second order were exact.", "Orbital moments projected on orthogonalised (Löwdin) atomic orbitals are all under 0.002 μB.", "The dipolar part is summed over the spin density of the run without spin–orbit coupling. It leaves out each atom's field on itself, taking an atom to be all the points that lie nearest to it. With touching spheres as the atoms, it would be +0.0032 meV per magnetic atom, in place of +0.0016.", "In its projected form, r²SCAN sees the spin density only along the direction that is being tested, so a tilt of the spins away from that direction has no exchange field.", "The finest k-mesh has 192 points, with a smearing of 0.05 eV. The directions are compared by their free energies at that smearing. The PAW data and the cutoff, of 594 eV, are the defaults of the DFT code."]}, "run_times": {"this_property": ["r²SCAN single point (54 atoms, 24 k-points, spin-polarised): 31 s on 8 vCPUs (Intel Xeon).", "NumPy and SciPy, dipolar sum over the spin density: 44 s on 8 vCPUs (Intel Xeon).", "r²SCAN single point with force-theorem magnetic anisotropy, continued from the converged state, 2 runs (54 atoms, 24 k-points, spin-polarised): 72 s and 5.1 min (192-point k-mesh for the non-self-consistent bands) on 8 vCPUs (Intel Xeon).", "Together these used 60 vCPU-minutes."]}}